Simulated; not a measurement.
{"formula": "Na3Sr2MoO6", "space_group": "C2/m", "property": "orbital make-up of the electronic states", "method": {"name": "r²SCAN+U (U = 2.7 eV on Mo), with Löwdin's projections of the states", "program": "our DFT code", "known_error": "In our tests on eleven compounds of Cr to Ni, VASP's U, which acts on other orbitals than our DFT code's, gave the d states 1 to 9 points more of the valence edge, in one made the lowest empty state another band's, and moved the d states' centre up by up to 0.4 eV and the anion's p down by up to 0.6 in the five where those were compared, while another choice of orbitals often changes a share by 10 to 60% of itself."}, "notes": ["Our DFT code projects the states on free atoms' orbitals, made orthogonal by Löwdin's method, and our own script averages over energy, so counts and shares are approximate.", "A shell's centre is the mean energy of the middle 80% of its filled states, over all its element's atoms, and its marks are the means around their 10% and 90% points. Its count includes its share of the bonds, so a formally empty shell has one too.", "What a shell has below the lowest energy that is counted, as in the 2s bands of N, O and F, is left out, so its count can be short.", "Energies are from the valence-band top, and states are counted down to −12 eV. A shell may have gaps between its marks, so its centre is a mean and needn't be a level. Weight in a distant band can pull a mark far out, and the centre too.", "The U lowers the filled states of the shell that it acts on and raises the empty ones, so these figures depend on its size.", "The shares of the highest filled and the lowest empty state are means over any states that are degenerate with them. Those within 0.3 eV can differ, since a flatter band nearby can outweigh that state.", "The rest of the states lies in shells that aren't named, such as most elements' outer s, or in no orbital, as between the atoms. Most metals' empty p shells aren't projected on, so their neighbours' counts and shares take in part of that weight.", "The empty d shell of Sr is projected on for the shares, and not for the counts.", "The d shell of Sr is wide enough to take in part of the neighbours' states, so its weight in the filled states can be too high.", "The remaining notes are on the crystal's structure and ground state.", "The gap in r²SCAN+U may be too narrow, but a U on Mo or W can also open a gap in a crystal that is really a metal.", "r²SCAN+U can choose the wrong magnetic order, or give one to a crystal that really has none.", "A U can give moments to a compound with one d electron that really has none, as it does the metal SrVO₃, and VO₂, whose ions really pair."], "caution": "The crystal's structure or ground state is in some doubt; see the notes after the results.", "values": {"filled_shells": {"Mo 4d": {"electrons_per_atom": 3.5, "centre_eV": -4.66, "lower_mark_eV": -5.6, "upper_mark_eV": -1.1}, "O 2p": {"electrons_per_atom": 5.2, "centre_eV": -3.18, "lower_mark_eV": -5.0, "upper_mark_eV": -2.0}}, "shares_within_0.3_eV_of_the_valence_band_top_percent": {"O 2p": 46, "Mo 4d": 46, "Sr 4d": 3, "the rest": 6}, "shares_within_0.3_eV_of_the_conduction_band_bottom_percent": {"Mo 4d": 64, "O 2p": 27, "Sr 4d": 3, "the rest": 6}, "shares_of_the_highest_filled_state_percent": {"O 2p": 47, "Mo 4d": 45, "Sr 4d": 2, "the rest": 6}, "shares_of_the_lowest_empty_state_percent": {"Mo 4d": 62, "O 2p": 22, "Sr 4d": 5, "the rest": 11}}, "structure": {"cell": {"a": 5.944, "b": 10.437, "c": 5.806, "beta": 109.41}, "sites": [["Na", "2a", 0, 0, 0], ["Na", "4g", 0, 0.3564, 0], ["Sr", "4h", 0, 0.168, 0.5], ["Mo", "2d", 0, 0.5, 0.5], ["O", "4i", 0.2815, 0, 0.7075], ["O", "8j", 0.2051, 0.3656, 0.7149]], "relaxed_in": "r²SCAN+U (U = 2.7 eV on Mo)", "starting_structure": "a calculated one from the Alexandria database"}, "ground_state": {"method": "r²SCAN+U", "program": "our DFT code", "energy_above_hull_meV_per_atom": 43, "magnetic_order": "antiferromagnetic"}, "notes_on_the_results": {"notes": ["The remaining notes are on the crystal's structure and ground state.", "The electrons with a U may settle in several states, and this is the lowest that a search found in this cell."]}, "run_times": {"this_property": ["Our DFT code, r²SCAN+U single point with density of states, 2 runs (24 atoms, 60 k-points, 630-point k-mesh for the density of states, spin-polarised): 6.1 to 7.0 min each on 16 vCPUs (Intel Xeon).", "Of these, the runs added for the analysis of the shells (methods run: r²SCAN+U) used 1.9 vCPU-hours.", "Of these, the runs added for the analysis of the band edges (methods run: r²SCAN+U) used 98 vCPU-minutes.", "A calculation may also rest on runs that weren't added for it."]}}